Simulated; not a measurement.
{"formula": "ScTiSbO6", "space_group": "P-31c", "property": "orbital make-up of the electronic states", "method": {"name": "r²SCAN, with Löwdin's projections of the states", "program": "our DFT code", "known_error": "In our tests on 61 crystals, our DFT code and VASP agreed within 0.05 eV on a centre and 1 point on a share nine times in ten, but another choice of orbitals often changes a share by 10 to 60% of itself, and typically moves a centre by 0.1 eV, or by 0.3 for an early metal's d and 0.7 for a metal's p."}, "notes": ["Our DFT code projects the states on free atoms' orbitals, made orthogonal by Löwdin's method, and our own script averages over energy, so counts and shares are approximate.", "A shell's centre is the mean energy of the middle 80% of its filled states, over all its element's atoms, and its marks are the means around their 10% and 90% points. Its count includes its share of the bonds, so a formally empty shell has one too.", "What a shell has below the lowest energy that is counted, as in the 2s bands of N, O and F, is left out, so its count can be short.", "Energies are from the valence-band top, and states are counted down to −12 eV, or −17 for Sb 5s. A shell may have gaps between its marks, so its centre is a mean and needn't be a level. Weight in a distant band can pull a mark far out, and the centre too.", "The shares of the highest filled and the lowest empty state are means over any states that are degenerate with them. Those within 0.3 eV can differ, since a flatter band nearby can outweigh that state.", "The rest of the states lies in shells that aren't named, such as most elements' outer s, or in no orbital, as between the atoms. Most metals' empty p shells aren't projected on, so their neighbours' counts and shares take in part of that weight.", "The d shell of Sc is wide enough to take in part of the neighbours' states, so its weight in the filled states can be too high.", "These states are calculated without spin–orbit coupling, which would split Sb 5p.", "The remaining notes are on the crystal's structure and ground state.", "In a wide-gap oxide of Ti, V, Nb, Ta, Mo or W, the gap in r²SCAN is typically 0 to 15% below the measured edge of absorption, by our tests."], "structure": {"cell": {"a": 5.103, "c": 9.12}, "sites": [["Sc", "2b", 0, 0, 0], ["Ti", "2c", "1/3", "2/3", 0.25], ["Sb", "2d", "2/3", "1/3", 0.25], ["O", "12i", 0.0025, 0.3497, 0.1334]], "relaxed_in": "r²SCAN", "starting_structure": "a calculated one from the Alexandria database"}, "values": {"filled_shells": {"Sc 3d": {"electrons_per_atom": 1.0, "centre_eV": -2.69, "lower_mark_eV": -4.8, "upper_mark_eV": -0.8}, "Ti 3d": {"electrons_per_atom": 1.9, "centre_eV": -3.03, "lower_mark_eV": -5.0, "upper_mark_eV": -1.1}, "Sb 5s": {"electrons_per_atom": 0.6, "centre_eV": -7.57, "lower_mark_eV": -7.6, "upper_mark_eV": -6.4}, "Sb 5p": {"electrons_per_atom": 1.0, "centre_eV": -4.47, "lower_mark_eV": -5.0, "upper_mark_eV": -2.8}, "O 2p": {"electrons_per_atom": 5.0, "centre_eV": -2.18, "lower_mark_eV": -4.8, "upper_mark_eV": -0.4}}, "shares_within_0.3_eV_of_the_valence_band_top_percent": {"O 2p": 95, "Sc 3d": 2, "Ti 3d": 1, "the rest": 1}, "shares_within_0.3_eV_of_the_conduction_band_bottom_percent": {"Ti 3d": 71, "O 2p": 11, "Sb 5s": 9, "Sc 3d": 7, "the rest": 2}, "shares_of_the_highest_filled_state_percent": {"O 2p": 97, "Sb 5p": 1, "the rest": 1}, "shares_of_the_lowest_empty_state_percent": {"Ti 3d": 66, "Sc 3d": 15, "Sb 5s": 11, "O 2p": 6, "the rest": 2}}, "ground_state": {"method": "r²SCAN", "program": "our DFT code", "energy_above_hull_meV_per_atom": 58, "magnetic_order": "none"}, "run_times": {"this_property": ["Our DFT code, r²SCAN single point with density of states (18 atoms, 108 k-points, 1,014-point k-mesh for the density of states): 15 s on 16 vCPUs (AMD EPYC)."]}}